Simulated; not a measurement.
{"formula": "Sc3Pt2Zn", "space_group": "P-3m1", "property": "optical response and colour of a metal", "method": {"name": "r²SCAN", "program": "dft", "known_error": "In our tests on 21 metals, its reflectance near 633 nm missed the measured one by 4 percentage points in the median, but by 19 to 28 in copper, TiN and AuAl₂, and in an earlier test by 38 in VN."}, "notes": ["The spectrum is that of independent particles, without local fields or spin–orbit coupling. The free electrons' damping isn't calculated, but taken as 0.1 eV. The transitions between bands are smeared by 0.1 eV, and their lifetimes, which would smooth peaks and dips, are left out.", "A reflectance is a flat surface's at normal incidence, and the colour is that of its mirror reflection in daylight. They and ε are means over polarisations. The film is free-standing and has that mean ε, and the sunlight is AM1.5G. The sphere is far smaller than the wavelength, and a value for a range is a mean over photon energy. The dip is the lowest clear local minimum from 390 to 750 nm, and its place is only rough.", "The lowest plasmon is taken as the first energy at which ε₁ rises through zero with an ε₂ under 2, or under 5 if that zero is sharp. The strongest peak of energy loss can lie far higher. Over 8 eV ε₁ often grazes zero, so the plasmon can be many eV wide, and another zero could have counted. Its energy hasn't been tested against measurement."], "caution": "The crystal's structure or ground state is in some doubt; see the notes after the results.", "values": {"unscreened_plasma_energy_of_free_electrons_eV": 4.92, "least_unscreened_plasma_energy_over_polarisations_eV": 3.88, "polarisation_of_plasmon_and_onset": "across c", "lowest_plasmon_eV": 12.78, "interband_onset_eV": null, "reflectance_percent": {"450 nm": 26, "550 nm": 43, "633 nm": 55, "650 nm": 57}, "permittivity_at_633_nm": {"ε1": -4.7, "ε2": 8.2}, "dip_in_reflectance": {"wavelength_nm": 440, "reflectance_percent": 26}, "interband_ε2": {"0.5 eV": 56, "0.75 eV": 38, "1 eV": 28, "1.25 eV": 24, "1.5 eV": 13, "2 eV": 7.7, "3 eV": 6.0, "5 eV": 11}, "plasmonic_quality_−ε1/ε2_at_633_nm": 0.57, "colour_CIELAB": {"L*": 72, "a*": 3, "b*": 21, "C*": 21}, "sunlight_absorbed_by_an_opaque_piece_percent": 41, "daylight_through_a_10_nm_film_percent": 49, "width_of_hyperbolic_range_eV": 0.0, "absorption_of_a_small_sphere_in_water_um2_per_um3": {"400 to 700 nm": 26, "700 to 1350 nm": 6.1}, "mean_interband_ε2_from_800_to_2500_nm": 30}, "structure": {"cell": {"a": 4.65, "c": 5.753}, "sites": [["Sc", "1a", 0, 0, 0], ["Sc", "2d", "1/3", "2/3", 0.3206], ["Pt", "2d", "1/3", "2/3", 0.7968], ["Zn", "1b", 0, 0, 0.5]], "relaxed_in": "r²SCAN", "starting_structure": "a guess, made by putting other elements into another crystal's structure, and relaxing or resizing it with learned potentials"}, "ground_state": {"method": "r²SCAN", "program": "dft", "energy_above_hull_meV_per_atom": 0, "magnetic_order": "none"}, "notes_on_the_results": {"notes": ["The free electrons' plasma energy is 4.92 eV (5.4 across c and 3.9 along c). The plasmon is given for light polarised across c, where the crystal conducts best. That polarisation's ε₁ first rises through zero at 2.49 eV, but with an ε₂ of 5.0 that is too damped to count as a plasmon. The lowest zero that is sharp, or has little loss, is the plasmon at 12.78 eV.", "Up to 8 eV, the mean ε₂ of the transitions between bands has a local peak of 13 at 5.3 eV. For light polarised across c, the ε₂ of the transitions between bands is already over 1 at 0.3 eV, the lowest energy that is looked at, so no onset is given. A clear window, in which it stays under 1 just above the plasmon, is looked for only where the plasmon lies under 5 eV.", "At 633 nm, depending on the polarisation, it reflects 58% across c and 49% along c, a contrast of 8 points by the unrounded values.", "Between 0.5 and 5 eV, a small sphere of it in water absorbs with its most prominent peak at 2.36 eV, where its cross-section for each volume is 33 μm² per μm³ and ε is −1.3 + 5.5i for the polarisation that absorbs most. By 5 eV that cross-section has risen further, to 40. The sphere's plasmon needs ε₁ near −3.5 and a small ε₂.", "From 2.13 eV to 2.42 eV, ε₁ is negative for one polarisation and positive for another, and that is the widest of several such stretches. But to count as hyperbolic it has to be larger in size than ε₂ in both, and no such range is 0.05 eV wide. Within that stretch it comes nearest at 2.20 eV, where ε is −2.8 + 6.3i across c and 0.77 + 10i along c.", "The remaining notes are on the crystal's structure and ground state.", "Learned potentials relaxed some other structures of this formula and put them higher, and DFT didn't calculate them, so one may still be lower."]}, "run_times": {"this_property": ["r²SCAN single point with independent-particle optics (6 atoms, 800 k-points, 100 bands, k·p interpolation between the k-points): 64 s on 4 vCPUs (AMD EPYC)."]}}